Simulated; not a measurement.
{"formula": "Y2FePt4Si3", "space_group": "P-4m2", "property": "altermagnetism and spin splitting", "method": {"name": "r²SCAN", "program": "dft", "known_error": "Its classing of a given order agreed with a second analysis for all 137 antiferromagnets in our tests, so it is as sure as the calculated order and structure."}, "notes": ["The values leave out spin–orbit coupling.", "The remaining notes are on the crystal's structure and ground state.", "r²SCAN puts the magnetic metals Cr, Fe and Co too low in energy beside many of their compounds, so one that has been made can seem unstable, most of all where that element is among its competing phases.", "r²SCAN can give a metal moments that are too large, or that the real one lacks, and can choose the wrong order."], "values": {"is_altermagnet": false, "largest_spin_moment_within_a_sphere_μB": 3.04}, "structure": {"cell": {"a": 4.148, "c": 10.009}, "sites": [["Y", "2g", 0, 0.5, 0.2457], ["Fe", "1a", 0, 0, 0], ["Pt", "1c", 0.5, 0.5, 0.5], ["Pt", "1d", 0, 0, 0.5], ["Pt", "2g", 0, 0.5, 0.8676], ["Si", "1b", 0.5, 0.5, 0], ["Si", "2g", 0, 0.5, 0.6343]], "relaxed_in": "r²SCAN", "starting_structure": "a calculated one from the Alexandria database"}, "ground_state": {"method": "r²SCAN", "program": "dft", "energy_above_hull_meV_per_atom": 12, "magnetic_order": "antiferromagnetic"}, "notes_on_the_results": {"notes": ["In the calculated order, spins are parallel out to 9.28 Å, and opposed in all of the Fe–Fe pairs at 10.01 Å and in all at 10.84 Å. The real crystal's pattern can be another.", "It isn't an altermagnet, since a translation takes one spin's atoms to the other's, which makes the two spins' bands the same at every k-point. None of the orders that were searched is one."]}}